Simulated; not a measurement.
{"material": "amorphous Y₀.₆B₀.₄O₁.₅ on 4H-SiC", "family": "amorphous insulators on GaN and silicon carbide", "design": {"channel": "4H-SiC", "host": "Y", "guest": "B", "share": 0.4, "nitrogen": 0}, "what": "one cell of amorphous Y₀.₆B₀.₄O₁.₅", "formula": "Y26B18O66", "method": "Quenched from the melt with the learned potential PET-MAD, which also gave the vibrations, and relaxed with its cell in r²SCAN (our DFT code). The gap with vibrations is from one snapshot, so its difference from the gap at rest is noisy. A gap is at Γ. It passes over one filled level for every 20 anions, and up to as many empty ones that are spread over fewer than ten atoms. The optical permittivity is from r²SCAN in VASP.", "check_against_measurements": {"summary": "Barriers for holes were compared with 18 photoemission values from three groups, mostly of simple oxides on GaN. A change of insulator within one group's values was 0.63 eV off, against 1.03 eV for predicting no change, but among the metal oxides alone it was hardly better than predicting no change. Barriers for electrons failed the same check (1.6 eV off, no better than no change), and oxynitrides, the interface's own dipole and the other properties are unchecked.", "properties": {"barrier for holes": {"bar": "missed, with an error in a change of 0.63 eV, where 0.5 was allowed and predicting no change gives 1.03", "least_change_taken_as_resolved": "0.65 eV"}}, "failed": {"barrier for electrons": "an error in a change of 1.63 eV, against a bar of 0.50 and 1.60 for predicting no change"}}, "known_limit": "Against 12 measured cases on GaN and SiC, ten of this method's conduction edges were within about 0.8 eV, as often high as low. MgO's was about 3 eV too low, and that of an oxide of Al and Ti 1.5 eV too high. So a change in the barrier for electrons between insulators was no better than predicting none.", "caveats": ["By our own rule, a cell is partly crystallised if its cations' strongest Bragg peak is over half a perfect crystal's. Glassy ones have 0.15 to 0.4 of it, and some lie between.", "The hybrid's gaps of these glasses can miss those of real films by about 2 eV either way. Silica's is 9.9 eV against a measured 8.9 (Afanas'ev and Stesmans, 2000), and MgO's barriers on GaN are 2.3 eV for holes and 0.1 for electrons, against a measured 1.2 and 2.8 (Supardan and colleagues, 2019)."], "quench_ps": 13.8, "partly_crystallised": false, "density_g_cm3": 4.123, "optical_permittivity_zz": 3.216, "gap_ev": {"r2scan": 4.828, "hse06": 5.904, "dielectric_dependent_pbe0": 7.223, "dielectric_dependent_pbe0_with_vibrations": 6.932}, "cations": {"B": {"anions_around": 3.0, "median_bond_angstrom": 1.37}, "Y": {"anions_around": 7.115, "median_bond_angstrom": 2.34}}, "largest_force_left_ev_angstrom": 0.036, "structure_from_learned_potential": {"lattice_angstrom": [[11.302, 0.0, 0.0], [0.0, 11.302, 0.0], [0.0, 0.0, 11.302]], "sites_fractional": [["Y", 0.1755, 0.6776, 0.5215], ["O", 0.5489, 0.9992, 0.8273], ["O", 0.4774, 0.835, 0.3374], ["Y", 0.8811, 0.0225, 0.7813], ["B", 0.1569, 0.3192, 0.144], ["Y", 0.2969, 0.1769, 0.6336], ["O", 0.5322, 0.467, 0.3981], ["Y", 0.9892, 0.5509, 0.0884], ["B", 0.2247, 0.5961, 0.2497], ["O", 0.1799, 0.6999, 0.7534], ["B", 0.526, 0.8104, 0.2338], ["O", 0.5895, 0.5434, 0.0119], ["Y", 0.1992, 0.9131, 0.7286], ["B", 0.4473, 0.9582, 0.7812], ["B", 0.1459, 0.9718, 0.487], ["B", 0.4498, 0.1452, 0.3563], ["O", 0.892, 0.2102, 0.467], ["Y", 0.7046, 0.6851, 0.0986], ["B", 0.3836, 0.3047, 0.8254], ["O", 0.3335, 0.9939, 0.1273], ["O", 0.771, 0.2716, 0.2533], ["O", 0.0117, 0.3535, 0.6872], ["O", 0.788, 0.0321, 0.5095], ["Y", 0.9249, 0.8944, 0.4736], ["O", 0.0768, 0.0088, 0.3961], ["O", 0.8969, 0.7307, 0.0973], ["B", 0.0831, 0.7678, 0.2575], ["O", 0.3894, 0.0094, 0.6888], ["O", 0.7788, 0.6728, 0.8329], ["O", 0.5658, 0.571, 0.7194], ["O", 0.6709, 0.2719, 0.5561], ["O", 0.2906, 0.5291, 0.176], ["O", 0.1685, 0.3865, 0.5621], ["Y", 0.8028, 0.1332, 0.1025], ["Y", 0.729, 0.474, 0.8874], ["Y", 0.1513, 0.0657, 0.2226], ["O", 0.6828, 0.354, 0.742], ["O", 0.7406, 0.1564, 0.7276], ["O", 0.9883, 0.1592, 0.1825], ["O", 0.5415, 0.15, 0.2757], ["B", 0.7383, 0.8991, 0.2749], ["O", 0.2502, 0.021, 0.5151], ["O", 0.9593, 0.2652, 0.8657], ["O", 0.2666, 0.3131, 0.8037], ["Y", 0.5972, 0.1882, 0.8694], ["Y", 0.9604, 0.3029, 0.3107], ["O", 0.1585, 0.0113, 0.0078], ["O", 0.1391, 0.6703, 0.2002], ["Y", 0.4296, 0.1859, 0.114], ["O", 0.9412, 0.4953, 0.2837], ["B", 0.6281, 0.5384, 0.3871], ["O", 0.8859, 0.0144, 0.975], ["O", 0.593, 0.0898, 0.0421], ["B", 0.0711, 0.4342, 0.6222], ["O", 0.7902, 0.8161, 0.3462], ["O", 0.9633, 0.0608, 0.6077], ["Y", 0.4365, 0.9132, 0.5091], ["O", 0.7621, 0.8658, 0.7641], ["O", 0.0928, 0.3821, 0.065], ["O", 0.4565, 0.2669, 0.733], ["O", 0.6706, 0.8112, 0.9509], ["O", 0.2433, 0.581, 0.3676], ["O", 0.8813, 0.7248, 0.5714], ["B", 0.1925, 0.6537, 0.8684], ["O", 0.3908, 0.8603, 0.8355], ["O", 0.6784, 0.5744, 0.281], ["O", 0.4382, 0.3245, 0.9329], ["O", 0.0345, 0.7438, 0.3666], ["O", 0.9246, 0.4772, 0.8342], ["Y", 0.6671, 0.4023, 0.1573], ["Y", 0.5117, 0.9183, 0.0056], ["Y", 0.4045, 0.6869, 0.7223], ["Y", 0.5431, 0.4189, 0.6015], ["O", 0.692, 0.5663, 0.4892], ["O", 0.1054, 0.8736, 0.5539], ["B", 0.8835, 0.1101, 0.5332], ["Y", 0.6922, 0.7035, 0.6385], ["O", 0.2284, 0.2285, 0.0991], ["B", 0.7372, 0.7903, 0.8536], ["O", 0.774, 0.0125, 0.2632], ["B", 0.7075, 0.2571, 0.6704], ["O", 0.3425, 0.1854, 0.3136], ["O", 0.0855, 0.8722, 0.2003], ["O", 0.469, 0.3719, 0.1671], ["B", 0.2833, 0.4305, 0.5694], ["Y", 0.6945, 0.157, 0.3969], ["O", 0.7068, 0.2954, 0.9963], ["B", 0.9618, 0.3653, 0.8], ["O", 0.3169, 0.5373, 0.6096], ["O", 0.3485, 0.0856, 0.9442], ["Y", 0.0052, 0.8669, 0.0132], ["O", 0.3128, 0.7869, 0.5839], ["O", 0.1562, 0.3338, 0.2658], ["O", 0.0447, 0.5503, 0.6098], ["O", 0.0142, 0.8671, 0.8116], ["Y", 0.4074, 0.5053, 0.0255], ["O", 0.3026, 0.6131, 0.8976], ["O", 0.1654, 0.0977, 0.7537], ["O", 0.4901, 0.7522, 0.1345], ["Y", 0.1399, 0.2042, 0.9121], ["Y", 0.8591, 0.6302, 0.384], ["B", 0.2798, 0.0243, 0.0214], ["O", 0.0907, 0.656, 0.9363], ["O", 0.5407, 0.8023, 0.6242], ["O", 0.4769, 0.1092, 0.4682], ["Y", 0.3492, 0.3961, 0.3197], ["O", 0.6441, 0.8591, 0.204], ["O", 0.8054, 0.5117, 0.0662], ["O", 0.3634, 0.3507, 0.5242], ["Y", 0.9724, 0.6738, 0.7569]]}, "structure_after_r2scan": {"lattice_angstrom": [[11.292, -0.211, 0.368], [-0.211, 11.133, 0.338], [0.368, 0.338, 11.438]], "sites_fractional": [["Y", 0.1709, 0.6724, 0.525], ["O", 0.5507, 0.9926, 0.8055], ["O", 0.487, 0.8571, 0.3371], ["Y", 0.9112, 0.0296, 0.772], ["B", 0.1709, 0.3153, 0.1472], ["Y", 0.2671, 0.1817, 0.6641], ["O", 0.5412, 0.4464, 0.3864], ["Y", 0.9711, 0.5496, 0.0869], ["B", 0.2195, 0.5931, 0.2553], ["O", 0.1778, 0.696, 0.7491], ["B", 0.5392, 0.8252, 0.2371], ["O", 0.5696, 0.5624, 0.0122], ["Y", 0.1958, 0.904, 0.7346], ["B", 0.4434, 0.9543, 0.774], ["B", 0.1478, 0.9715, 0.5018], ["B", 0.4759, 0.1536, 0.3349], ["O", 0.9013, 0.2183, 0.4463], ["Y", 0.699, 0.6897, 0.0915], ["B", 0.3735, 0.2999, 0.8341], ["O", 0.3411, 0.0011, 0.1218], ["O", 0.7891, 0.2785, 0.2281], ["O", 0.0253, 0.3464, 0.7582], ["O", 0.7971, 0.0326, 0.4984], ["Y", 0.9306, 0.8904, 0.4785], ["O", 0.0998, 0.9963, 0.3982], ["O", 0.8967, 0.7313, 0.1003], ["B", 0.0898, 0.7689, 0.261], ["O", 0.3803, 0.0136, 0.6921], ["O", 0.7584, 0.6758, 0.8229], ["O", 0.5554, 0.5622, 0.7152], ["O", 0.6835, 0.2726, 0.5541], ["O", 0.2864, 0.5279, 0.1826], ["O", 0.168, 0.368, 0.6045], ["Y", 0.7937, 0.1516, 0.0791], ["Y", 0.6902, 0.4759, 0.8868], ["Y", 0.1679, 0.0662, 0.2221], ["O", 0.6734, 0.3494, 0.7378], ["O", 0.7642, 0.1656, 0.727], ["O", 0.0125, 0.1521, 0.156], ["O", 0.5691, 0.192, 0.2536], ["B", 0.7509, 0.9037, 0.2752], ["O", 0.2399, 0.0319, 0.5425], ["O", 0.9186, 0.2915, 0.9346], ["O", 0.2543, 0.2936, 0.8323], ["Y", 0.5882, 0.1797, 0.853], ["Y", 0.9704, 0.3052, 0.2803], ["O", 0.1752, 0.0161, 0.0049], ["O", 0.1465, 0.6765, 0.2034], ["Y", 0.4478, 0.1931, 0.1008], ["O", 0.9405, 0.4992, 0.2793], ["B", 0.6284, 0.5346, 0.381], ["O", 0.91, 0.0428, 0.9642], ["O", 0.605, 0.0747, 0.0252], ["B", 0.076, 0.422, 0.6681], ["O", 0.8057, 0.8267, 0.3505], ["O", 0.9722, 0.0696, 0.5866], ["Y", 0.4402, 0.9243, 0.5082], ["O", 0.7832, 0.8732, 0.7467], ["O", 0.0905, 0.3834, 0.0931], ["O", 0.4396, 0.2672, 0.7332], ["O", 0.6841, 0.8277, 0.9422], ["O", 0.2301, 0.57, 0.3728], ["O", 0.8799, 0.7076, 0.5675], ["B", 0.1826, 0.6301, 0.857], ["O", 0.3857, 0.8504, 0.8318], ["O", 0.6843, 0.5796, 0.2765], ["O", 0.4407, 0.3319, 0.9243], ["O", 0.0415, 0.7415, 0.3737], ["O", 0.8837, 0.4815, 0.8287], ["Y", 0.6519, 0.3998, 0.1684], ["Y", 0.5088, 0.9116, 0.9929], ["Y", 0.3966, 0.6813, 0.7126], ["Y", 0.5424, 0.4098, 0.5975], ["O", 0.6771, 0.5675, 0.484], ["O", 0.0985, 0.8679, 0.571], ["B", 0.8908, 0.1141, 0.5158], ["Y", 0.687, 0.7024, 0.6335], ["O", 0.2435, 0.2406, 0.0857], ["B", 0.7409, 0.7995, 0.8399], ["O", 0.7743, 0.0229, 0.254], ["B", 0.7191, 0.261, 0.6664], ["O", 0.3634, 0.1702, 0.3011], ["O", 0.0846, 0.8761, 0.2013], ["O", 0.4556, 0.3769, 0.1624], ["B", 0.2808, 0.4231, 0.5764], ["Y", 0.7083, 0.1632, 0.3877], ["O", 0.6612, 0.2995, 0.0038], ["B", 0.9363, 0.3747, 0.8436], ["O", 0.3156, 0.5336, 0.6035], ["O", 0.3776, 0.0852, 0.9338], ["Y", 0.0035, 0.8871, 0.0238], ["O", 0.3111, 0.7869, 0.5734], ["O", 0.1718, 0.3048, 0.2697], ["O", 0.049, 0.5351, 0.6377], ["O", 0.0135, 0.8535, 0.8322], ["Y", 0.3918, 0.4992, 0.0222], ["O", 0.2921, 0.5943, 0.885], ["O", 0.1211, 0.0869, 0.7751], ["O", 0.4975, 0.7712, 0.1427], ["Y", 0.0973, 0.2003, 0.947], ["Y", 0.8584, 0.6326, 0.3776], ["B", 0.2956, 0.0315, 0.0145], ["O", 0.0772, 0.6106, 0.9205], ["O", 0.5401, 0.8072, 0.619], ["O", 0.5091, 0.1095, 0.4412], ["Y", 0.3459, 0.3885, 0.3217], ["O", 0.6651, 0.8488, 0.211], ["O", 0.7865, 0.5145, 0.0573], ["O", 0.3552, 0.3443, 0.5244], ["Y", 0.9595, 0.6691, 0.7623]]}, "run_times": ["r²SCAN and HSE06 on the channel's crystal in our DFT code (8 atoms): 8 s on 16 vCPUs (Intel Xeon).", "melt, quench and vibrations of the glass with PET-MAD, 6 runs (110 atoms): 1,364 to 1,529 s each on 4 vCPUs (Intel Xeon).", "r²SCAN relaxation of the glass in our DFT code, 6 runs (110 atoms): 277 to 984 s each on 16 vCPUs (AMD EPYC, Intel Xeon).", "levels of the glass in our DFT code, once with HSE06 and twice with dielectric-dependent PBE0, 6 runs (110 atoms): 266 to 336 s each on 16 vCPUs (AMD EPYC).", "melt and quench of the insulator on the channel with PET-MAD, 10 runs (280 atoms): 741 to 1,425 s each on 16 vCPUs (AMD EPYC).", "r²SCAN relaxation of the stack in our DFT code, 10 runs (376 atoms): 195 to 433 s each on 16 vCPUs (AMD EPYC, Intel Xeon)."]}